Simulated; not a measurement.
{"reaction": "Rh(iPr-amd)(chd) + H2 → RhH(chd) + HiPr-amd", "what": "Exchange of iPr-amd in (1,3-cyclohexadiene)(N,N'-diisopropylacetamidinato)rhodium with H2, in the gas", "ligands": {"iPr-amd": "N,N'-diisopropylacetamidinato", "chd": "1,3-cyclohexadiene"}, "about": "Each species is calculated as one uncharged molecule in vacuum, in its lowest form found, whatever its form in a real solid, liquid or vapour. Molecules are chosen to fill series, and some have never been made.", "series": ["Exchange of X in Rh(chd)X with H2, in the gas"], "method": {"program": "The DFT code, in Gaussian basis sets, with all electrons and scalar relativity (X2C).", "structures": "Shapes, conformers and spins were searched with the learned potential OrbMol-v2. The lowest few of each spin were then relaxed in PBE0-D3(BJ), which also gave the harmonic vibrations. That used x2c-TZVPPall on C and H, and the energies' basis on other atoms.", "energies": "Single points on those structures, each with a search for lower electronic states, in x2c-TZVPPall (quadruple zeta from K on) with added diffuse functions, and with no counterpoise correction. Open shells are unrestricted, and so is a singlet where that lowers it. Each species has the spin that is lowest in ωB97M-V, which is the main method. ωB97M(2) is a double hybrid. Its second-order term can fail badly for a partly filled d shell, above all in the first row.", "CCSD(T)": "On restricted Hartree–Fock orbitals, in x2c-TZVPPall, plus MP2's change on going to x2c-QZVPPall with added diffuse functions. Hf to Hg instead have cc-pwCVTZ-PP and cc-pwCVQZ-PP, with core potentials. The valence is correlated, with any shells just under it, and the rest is frozen. It isn't extrapolated to a complete basis.", "thermal_terms": "An ideal gas at 1 bar, of rigid rotors with PBE0-D3(BJ)'s unscaled harmonic vibrations. The entropy of modes under about 100 cm⁻¹ is damped by Grimme's formula. Only one conformer counts, so entropies and free energies of floppy molecules are rough. All the methods share these terms, and the spin–orbit shift.", "charges_and_bond_orders": "Intrinsic charges and spin populations come from the DFT code's own form of intrinsic atomic orbitals, and bond orders are Wiberg–Mayer indices in similar orbitals.", "spin_orbit_coupling": "Its shift is that of self-consistent two-component PBE0, in a triple-zeta basis with spin–orbit core potentials on heavy atoms. A light degenerate radical has its first-order lowering instead, and a free F, Cl or Br atom has its hydride's shift plus that lowering (an atom's from the DFT code's built-in PBE atom)."}, "check_against_measurements": "This reaction counts as unchecked, as the check had too few cases like it. On 30 measured exchange enthalpies (nearly all the mean, per ligand, of replacing all of a centre's halides, methyls or hydrides with HF or water), ωB97M-V is off by a mean of 5 kJ/mol (11%), and passes the marks that were set beforehand.", "check_of_the_search": "Of 139 random reactions that were searched again, with 2.5 times the effort and other random starts, 0 of 263 species and 2 of 32 saddles came out over 4 kJ/mol lower. The largest fall in a barrier was 41 kJ/mol (13%). The reaction enthalpies moved by a mean of 0.1 kJ/mol (0.04%). That leaves out 1 whose repeat hadn't ended.", "doubts": ["Some of these results are doubtful; see the notes after them."], "products_less_reactants": {"enthalpy_at_298_K_kJ_per_mol": {"ωB97M-V": 142.6, "PBE0-D3(BJ)": 142.5, "r²SCAN-D4": 153.1, "ωB97M(2)": 170.9, "CCSD(T)": 167.6}, "agreement": "The 5 values agree on its sign. They span 28 kJ/mol, or 20% of ωB97M-V's.", "its_parts_kJ_per_mol": {"ωB97M-V electronic energy": 130.3, "spin–orbit shift": -0.2, "PBE0-D3(BJ) zero-point energy": 19.9, "heating to 298 K": -7.5}, "PBE0-D3(BJ)_entropy_at_298_K_J_per_mol_K": 87, "ωB97M-V_Gibbs_energy_at_1_bar_kJ_per_mol": {"298 K": 117, "500 K": 96, "700 K": 77}, "D3(BJ)_dispersion's_part_of_PBE0's_value_kJ_per_mol": 26.0}, "barrier": {"path": "One step, in the reactant's spin, in which one molecule of the co-reactant binds to the centre, and passes a hydrogen to the leaving ligand's donor atom. No other mechanism was searched, and one may be faster. Oxidative addition followed by reductive elimination, a common path on a centre with d electrons to spare, wasn't searched.", "search": "It's the lowest found in 40 tries with the learned potential OrbMol-v2, refined in PBE0-D3(BJ). Only the potential's own saddle, which lies close by, was followed downhill to both sides.", "check_against_measurements": "This kind of step is unchecked, as the check had no such case. A check on 9 measured activation energies (of β-hydride elimination from alkyls of B, Al and Ga, and of the decay of SiH4, Si2H6 and GeH4) missed its marks, as only 5 gave a saddle in PBE0. With ωB97M-V added for such saddles, 9 of the same cases give one, and ωB97M-V is off by a mean of 10 kJ/mol (6.3%), and most on Si2H6, whose saddle lies under its products. Its changes between like molecules are 83% off, and too few are clear for a verdict.", "notes": ["In enthalpy the saddle lies below the separate products, so parting those takes more than this barrier."], "from_the_separate_reactants_to_the_saddle_without_tunnelling": {"enthalpy_at_298_K_kJ_per_mol": {"ωB97M-V": 59.1, "PBE0-D3(BJ)": 42.4, "r²SCAN-D4": 42.5, "ωB97M(2)": 57.1, "CCSD(T)": 59.5}, "agreement": "The 5 values agree on its sign. They span 17 kJ/mol, or 29% of ωB97M-V's.", "its_parts_kJ_per_mol": {"ωB97M-V electronic energy": 55.7, "spin–orbit shift": 0.0, "PBE0-D3(BJ) zero-point energy": 12.2, "heating to 298 K": -8.7}, "PBE0-D3(BJ)_entropy_at_298_K_J_per_mol_K": -129, "ωB97M-V_Gibbs_energy_at_1_bar_kJ_per_mol": {"298 K": 97, "500 K": 124, "700 K": 151}, "D3(BJ)_dispersion's_part_of_PBE0's_value_kJ_per_mol": -9.7}, "saddle_in_PBE0-D3(BJ)": {"imaginary_wavenumber_cm⁻¹": 1127, "breaking": [{"bond": "H–H", "length_Å": 1.031, "order": 0.42}, {"bond": "Rh–N", "length_Å": 2.31, "order": 0.18}], "forming": [{"bond": "N–H", "length_Å": 1.364, "order": 0.36}, {"bond": "Rh–H", "length_Å": 1.742, "order": 0.28}], "moving_hydrogen's_intrinsic_charge_e": 0.17, "centre's_intrinsic_charge_e": 0.61, "atoms_Å": "Rh 0.000 0.000 0.000; C 0.265 2.827 -2.700; C 1.559 2.419 -2.019; C 1.929 3.408 -0.921; N 1.399 1.091 -1.480; C 2.402 0.247 -1.171; C 3.776 0.418 -1.738; N 1.997 -0.702 -0.384; C 2.747 -1.875 -0.012; C 3.112 -1.814 1.465; C 1.925 -3.116 -0.323; H 0.023 2.151 -3.522; H -0.558 2.794 -1.982; H 0.338 3.841 -3.096; H 2.357 2.420 -2.776; H 2.852 3.115 -0.417; H 1.136 3.433 -0.171; H 2.063 4.414 -1.324; H 3.755 0.290 -2.822; H 4.483 -0.291 -1.317; H 4.144 1.425 -1.537; H 3.675 -1.930 -0.593; H 3.680 -2.698 1.761; H 2.205 -1.770 2.071; H 3.708 -0.927 1.684; H 2.459 -4.021 -0.028; H 1.699 -3.173 -1.389; H 0.976 -3.073 0.215; C -0.451 1.916 2.227; C -1.631 2.105 1.265; C -1.862 0.862 0.441; C -1.752 -0.434 1.021; C -0.634 -0.597 1.886; C 0.177 0.555 2.053; H 0.309 2.681 2.054; H -0.777 2.044 3.266; H -1.437 2.941 0.587; H -2.544 2.367 1.812; H -2.581 0.967 -0.366; H -2.361 -1.278 0.727; H -0.362 -1.578 2.258; H 1.133 0.413 2.546; H -0.408 -0.417 -1.641; H 0.319 0.305 -1.754"}}, "rates": {"method": "Transition-state theory for this one path, with no tunnelling or recrossing, for a free precursor molecule in 100 Pa of the co-reactant. It's capped where the step or its reverse would outrun the collisions of hard spheres 5 Å across. Oxidative addition followed by reductive elimination, a common path on a centre with d electrons to spare, wasn't searched. It's the forward rate alone, in the high-pressure limit, so a small molecule at a reactor's pressure can be far slower, and a surface far faster. The rates aren't checked against measurements, and an error of 10 kJ/mol changes one 8-fold at 300 °C. The methods share their entropies, whose error can be tenfold too, and isn't in the spread.", "200 °C": {"log10_of_the_rate_per_s": {"ωB97M-V": -4.3, "PBE0-D3(BJ)": -4.3, "r²SCAN-D4": -5.5, "ωB97M(2)": -7.4, "CCSD(T)": -7.1}, "spread_across_methods_in_powers_of_ten": 3.1, "in_ωB97M-V": {"set_by": "the products' parting", "ΔH_kJ_per_mol": 139, "log10_of_the_prefactor_of_exp(−ΔH/RT)_per_s": 11.0}}, "300 °C": {"log10_of_the_rate_per_s": {"ωB97M-V": -2.1, "PBE0-D3(BJ)": -1.5, "r²SCAN-D4": -2.5, "ωB97M(2)": -4.1, "CCSD(T)": -3.8}, "spread_across_methods_in_powers_of_ten": 2.6, "in_ωB97M-V": {"set_by": "the saddle", "ΔH_kJ_per_mol": 55, "log10_of_the_prefactor_of_exp(−ΔH/RT)_per_s": 2.9}}, "400 °C": {"log10_of_the_rate_per_s": {"ωB97M-V": -1.3, "PBE0-D3(BJ)": 0.0, "r²SCAN-D4": -0.4, "ωB97M(2)": -1.8, "CCSD(T)": -1.5}, "spread_across_methods_in_powers_of_ten": 1.8, "in_ωB97M-V": {"set_by": "the saddle", "ΔH_kJ_per_mol": 54, "log10_of_the_prefactor_of_exp(−ΔH/RT)_per_s": 2.9}}}, "species": [{"species": "Rh(iPr-amd)(chd)", "name": "(1,3-cyclohexadiene)(N,N'-diisopropylacetamidinato)rhodium", "formula": "C14H25N2Rh", "spin": "singlet", "spins_tried": ["singlet", "triplet"], "starts_relaxed": {"by the learned potential": 58, "by DFT, until clearly higher": 5}, "in_PBE0-D3(BJ)": {"bonds_to_the_centre": [{"ligand": "iPr-amd", "count": 1, "binds": "by 2 of its 2 possible donor atoms", "distances_Å": {"Rh–N": [2.083, 2.085]}, "sum_of_those_bonds'_orders": 0.84, "ligand's_intrinsic_charge_e": -0.36}, {"ligand": "chd", "count": 1, "binds": "by 4 of its 4 possible donor atoms", "distances_Å": {"Rh–C": [2.075, 2.076, 2.129, 2.134]}, "sum_of_those_bonds'_orders": 1.88, "ligand's_intrinsic_charge_e": -0.18}], "angles_degrees": {"N–Rh–N": [63], "N–Rh–chd": [148, 149]}, "centre's_charge_e": {"intrinsic": 0.54, "Bader": 0.58}, "dipole_moment_D": 1.49, "highest_filled_level_eV": -5.31, "orbital_gap_eV": 4.56, "zero_point_energy_kJ_per_mol": 969.1, "entropy_at_298_K_J_per_mol_K": 598, "strongest_harmonic_infrared_bands_[cm⁻¹,km/mol]": [[1550, 178], [1568, 284], [3015, 99], [3029, 96], [3130, 163]], "atoms_Å": "Rh 0.000 0.000 0.000; C -0.082 1.447 -3.347; C 1.039 1.920 -2.430; C 0.748 3.304 -1.873; N 1.243 1.001 -1.341; C 2.101 -0.007 -1.332; C 3.121 -0.297 -2.390; N 1.927 -0.750 -0.249; C 2.562 -2.025 -0.034; C 2.918 -2.172 1.437; C 1.672 -3.171 -0.500; H 0.152 0.473 -3.780; H -1.007 1.343 -2.773; H -0.256 2.156 -4.159; H 1.957 1.992 -3.027; H 1.570 3.645 -1.243; H -0.154 3.278 -1.260; H 0.598 4.028 -2.678; H 2.825 -1.175 -2.967; H 4.088 -0.512 -1.936; H 3.240 0.537 -3.077; H 3.496 -2.067 -0.610; H 3.406 -3.129 1.631; H 2.014 -2.116 2.046; H 3.583 -1.368 1.753; H 2.150 -4.139 -0.330; H 1.440 -3.080 -1.563; H 0.728 -3.150 0.049; C -0.979 0.367 2.728; C -1.478 1.595 1.954; C -1.621 1.300 0.484; C -2.075 0.062 0.005; C -1.611 -1.086 0.729; C -0.765 -0.811 1.815; H -0.036 0.593 3.231; H -1.687 0.089 3.518; H -0.783 2.429 2.076; H -2.440 1.940 2.350; H -1.793 2.163 -0.151; H -2.604 -0.048 -0.934; H -1.780 -2.088 0.353; H -0.243 -1.655 2.254"}}, {"species": "H2", "name": "hydrogen", "formula": "H2", "smiles": "[H][H]", "spin": "singlet"}, {"species": "RhH(chd)", "name": "(1,3-cyclohexadiene)hydridorhodium", "formula": "C6H9Rh", "spin": "singlet", "spins_tried": ["singlet", "triplet"], "starts_relaxed": {"by the learned potential": 46, "by DFT, until clearly higher": 5}, "in_PBE0-D3(BJ)": {"bonds_to_the_centre": [{"ligand": "H", "count": 1, "distances_Å": {"Rh–H": 1.598}, "bond_order": 0.71, "relaxed_force_constant_N_per_m": 198, "ligand's_intrinsic_charge_e": -0.27}, {"ligand": "chd", "count": 1, "binds": "by 4 of its 4 possible donor atoms", "distances_Å": {"Rh–C": [2.017, 2.061, 2.166, 2.308]}, "sum_of_those_bonds'_orders": 1.85, "ligand's_intrinsic_charge_e": -0.09}], "angles_degrees": {"H–Rh–chd": [133]}, "centre's_charge_e": {"intrinsic": 0.36, "Bader": 0.3}, "dipole_moment_D": 2.42, "highest_filled_level_eV": -5.79, "orbital_gap_eV": 4.12, "zero_point_energy_kJ_per_mol": 346.0, "entropy_at_298_K_J_per_mol_K": 349, "strongest_harmonic_infrared_bands_[cm⁻¹,km/mol]": [[420, 30], [828, 33], [1962, 391], [3023, 39], [3047, 29]], "atoms_Å": "Rh 0.000 0.000 0.000; H -0.462 -1.186 0.967; C 1.145 2.630 0.425; C 1.898 1.742 1.417; C 1.742 0.284 1.064; C 1.993 -0.139 -0.273; C 1.555 0.786 -1.287; C 0.900 1.934 -0.883; H 1.690 3.565 0.248; H 0.179 2.926 0.846; H 2.968 1.987 1.413; H 1.545 1.923 2.433; H 1.951 -0.426 1.856; H 2.444 -1.088 -0.534; H 1.559 0.483 -2.327; H 0.374 2.505 -1.641"}}, {"species": "HiPr-amd", "name": "N,N'-diisopropylacetamidine", "formula": "C8H18N2", "smiles": "CC(=NC(C)C)NC(C)C", "spin": "singlet"}], "notes_on_the_results": {"doubts": ["ωB97M-V's reaction energy is 25 kJ/mol below CCSD(T)'s 155 (both electronic), so the main value is unsure."]}, "run_times": ["search over shapes, conformers and spins, with the learned potential OrbMol-v2, 4 runs (2 to 42 atoms): 10 to 517 s each on 4 vCPUs (AMD EPYC).", "PBE0-D3(BJ) relaxations and vibrations, in the DFT code, 2 runs (28 to 42 atoms): 95 to 1,621 s each on 16 vCPUs (AMD EPYC).", "single points in four functionals, with PBE0's charges and bond orders, in the DFT code, 3 runs (28 to 44 atoms): 60 to 702 s each on 16 vCPUs (AMD EPYC).", "PBE0-D3(BJ) relaxations and vibrations, in the DFT code (2 atoms): 3 s on 4 vCPUs (AMD EPYC).", "single points in four functionals, with PBE0's charges and bond orders, in the DFT code (2 atoms): 10 s on 4 vCPUs (AMD EPYC).", "PBE0-D3(BJ) relaxations and vibrations, in the DFT code (16 atoms): 281 s on 8 vCPUs (AMD EPYC).", "single points in four functionals, with PBE0's charges and bond orders, in the DFT code (16 atoms): 414 s on 8 vCPUs (AMD EPYC).", "PBE0 single points without and with spin–orbit coupling, in the DFT code, 2 runs (42 to 44 atoms): 38 to 48 s each on 16 vCPUs (AMD EPYC).", "CCSD(T) in a triple-zeta basis, and MP2 in a quadruple-zeta one, in the DFT code, 3 runs (28 to 44 atoms): 29 to 346 s each on one H200.", "PBE0 single points without and with spin–orbit coupling, in the DFT code, 2 runs (2 to 16 atoms): 3 to 19 s each on 4 vCPUs (AMD EPYC).", "CCSD(T) in a triple-zeta basis, and MP2 in a quadruple-zeta one, in the DFT code (2 atoms): 3 s on 4 vCPUs (AMD EPYC).", "CCSD(T) in a triple-zeta basis, and MP2 in a quadruple-zeta one, in the DFT code (16 atoms): 251 s on 16 vCPUs (AMD EPYC).", "PBE0 single points without and with spin–orbit coupling, in the DFT code (28 atoms): 14 s on 8 vCPUs (AMD EPYC).", "search for the saddle point, with the learned potential OrbMol-v2 (44 atoms): 1,582 s on 4 vCPUs (AMD EPYC).", "PBE0-D3(BJ) saddle search and vibrations, in the DFT code (44 atoms): 420 s on 16 vCPUs (AMD EPYC)."]}